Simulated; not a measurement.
{"formula": "Ag2VF7", "space_group": "C2/c", "property": "band gap", "method": {"name": "HSE06, without phonons or spin–orbit coupling, but for the values that name the coupling", "program": "dft", "known_error": "In our tests on nine compounds of Cu with an early transition metal, HSE06 was usually too wide, by 0.3 eV on average, and in two such oxides of Ag it was within 0.25."}, "notes": ["Coordinates of k are in the reciprocal axes of the conventional cell."], "values": {"band_gap_eV": 1.27, "gap_type": "direct", "valence_top_at": "zone-boundary point k = (1, 0, 0)", "conduction_bottom_at": "zone-boundary point k = (1, 0, 0)", "least_direct_gap_eV": 1.27, "band_gap_with_spin_orbit_eV": 1.24}, "structure": {"cell": {"a": 11.578, "b": 7.918, "c": 7.914, "beta": 129.83}, "sites": [["Ag", "8f", 0.2009, 0.1248, 0.3415], ["V", "4e", 0, 0.7357, 0.25], ["F", "4e", 0, 0.2479, 0.25], ["F", "8f", 0.1032, 0.0974, 0.9542], ["F", "8f", 0.1044, 0.4192, 0.9598], ["F", "8f", 0.1351, 0.2516, 0.7105]], "relaxed_in": "r²SCAN", "starting_structure": "a calculated one from the Alexandria database"}, "ground_state": {"method": "r²SCAN", "program": "dft", "energy_above_hull_meV_per_atom": 56, "band_gap_eV": 0.47, "magnetic_order": "none"}, "notes_on_the_results": {"notes": ["The gap with spin–orbit coupling is HSE06's, less the 0.03 eV that the coupling takes from the gap in r²SCAN on this structure."]}, "run_times": {"this_property": ["HSE06 single point with band energies (20 atoms, 60 k-points, bands at 6 k-points): 37 s on 16 vCPUs (AMD EPYC).", "r²SCAN+SOC single point with band energies (20 atoms, 60 k-points, with a search for the band edges over many further k-points): 34 s on 16 vCPUs (AMD EPYC).", "Together these used 19 vCPU-minutes.", "Of these, the runs added for a study of the band edges with spin–orbit coupling (methods run: r²SCAN+SOC) used 9.1 vCPU-minutes.", "A calculation may also rest on runs that weren't added for it."]}}